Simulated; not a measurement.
{"fragment": "SiCl", "formula": "SiCl", "covered_by": "Si*, 24 in the cell, or 17.6 a nm²", "face": "C54-TiSi₂(111)", "about": "Part of a network of reactions for the thermal atomic layer deposition of TiSi2 on itself. The slab was cut from the crystal at rev-vdW-DF2's lattice (a = 4.805, b = 8.267, c = 8.541 Å), and is 6.9 Å thick, with its lowest 42% of atoms held and Si outermost. In rev-vdW-DF2 it had the lowest surface energy of 26 endings of 9 low-index faces that aren't polar, each in its smallest cell, at chemical potentials midway between those of the film's equilibria with its two neighbouring solids. In rev-vdW-DF2's tests of this slab with Cl, CO and an adatom, a finer k-mesh than the energies' moved an energy of adsorption by up to 0.01 eV (1.1%), a wider cell (where the site was the same) by 0.006 eV (0.5%), and more held layers by 0.04 eV (3.5%), where the percentages are of those energies' mean size. The film is taken to be this form of the crystal, though it may grow in another, or be amorphous.", "method": "Plane-wave PAW DFT in our DFT code. rev-vdW-DF2 made the structures and vibrations, from starts that learned potentials proposed, and r²SCAN+rVV10, optB88-vdW and RPBE are single points on those structures. optB88-vdW is close kin to rev-vdW-DF2, so their agreement shows little. RPBE has no dispersion, so it binds large fragments too weakly, to the slab and to each other. A star marks what is adsorbed. Energies are electronic, with no zero-point energy unless they say so. PET-MAD ran with D3 dispersion. The slab is Ti24Si48, with its lowest 30 atoms held, in a cell of 1.36 nm² by 25 Å, with a dipole correction. Its k-mesh is 2×2 shifted for structures and 3×3 for energies, which are extrapolated from a Gaussian smearing of 0.2 eV. Each energy had a search for lower electronic states. rev-vdW-DF2's also tested for a magnet, and the other methods have spin only where it found one. In a bond or a structure the slab's atoms are marked (s) and the layer's (l), and z is from the slab's highest atom under the layer alone. Atoms count as bonded within 1.22 times the sum of their covalent radii plus 0.1 Å, and hollows of different stacking aren't told apart. Wavenumbers are with the slab held still, so by the reduced mass the stretch of a bond to one of its atoms is too low, by up to about half where that atom is much the lighter. The layer is held still too, so the stretch of a heavy atom's bond to one of its light atoms can be several times too low. The layer serves as the surface. Its atoms stay near their places in the lowest arrangement found in which all touch the slab, and none of the slab's moves by over about 1.8 Å. Each energy is taken against that layer alone. Whatever the equation names is added to the whole layer. Whether such a layer would form, or last at a process's temperature, isn't tested here.", "the_layer_alone_in_rev-vdW-DF2": {"copies_by_their_bonds": {"Si to 1 Si": 9, "Si to 2 Si and 1 Ti": 6, "Si to 4 Si and 2 Ti": 3, "Si to 3 Si and 2 Ti": 2, "Si to 2 Si": 1, "Si to 2 Si and 2 Ti": 1, "Si to 3 Si and 1 Ti": 1, "Si to 1 Si and 1 Ti": 1}, "contacts_of_bonding_length_between_copies": {"Si–Si": 41}, "it_rebuilds_the_face": "It moves atoms of the slab by up to about 1.1 Å."}, "known_errors": ["Against 9 binding energies of H, O and small molecules on Ru, Rh and Ir, derived from measurements, the mean absolute error was 0.33 eV (29% of the mean size) in rev-vdW-DF2, 0.49 (43%) in r²SCAN+rVV10, 0.33 (29%) in optB88-vdW and 0.29 (25%) in RPBE. In rev-vdW-DF2, all of them were too strong. RPBE's error is mostly that of NH₃ and two alkanes, which it binds too weakly or not at all. In rev-vdW-DF2, 7 differences between them of over 0.2 eV (0.61 on average) were 25% off, and 100% had the right sign. So rev-vdW-DF2 missed our pass mark (0.2 eV and 25%, with differences under 50% off and 85% right in sign). Trends between faces are barely tested. No measured case had a halogen, a precursor or a large ligand, or was on Mo or a compound.", "That check is of clean faces. Among spectators only two values were checked, water's binding among O on Ru and CO's barrier to burning among O on Rh (with 0.44 of a layer, against the measured 0.5), and the mean absolute error was 0.18 eV (20% of the mean size) in rev-vdW-DF2, 0.33 (37%) in r²SCAN+rVV10, 0.18 (21%) in optB88-vdW and 0.27 (30%) in RPBE. These are too few for a pass.", "A lower arrangement may exist. A fragment that is no step's reactant has seldom had such a start.", "Of 161 random states and tops on covered faces, a search twice as long from another seed found one lower by over 0.1 eV for 29 (18%), by 1.12 eV at most, and only a higher one for 25. It found one for 1 of the 2 that had none.", "In 14 random cases with no spin in the narrower cells, VASP's r²SCAN+rVV10 gave the saddles' heights over their two ends within 0.008 eV of this program's on average (1.0% of their mean size), and 0.04 eV at worst."], "search": "The learned potential PET-MAD relaxed 40 starts, and then 16 changes to the lowest. Another learned potential relaxed the lowest again, with more starts. DFT relaxed 5 of the proposed structures.", "reaction": "SiH4(g) + HCl(g) → SiCl* + 2.5 H2(g)", "its_energy_eV": {"covered": {"rev-vdW-DF2": -1.42, "r²SCAN+rVV10": -1.25, "optB88-vdW": -1.53, "RPBE": -0.93, "range": "0.60 eV, 47% of their mean size (0.28 eV without RPBE)", "signs": "agree"}, "clean": {"rev-vdW-DF2": -1.02, "r²SCAN+rVV10": -0.91, "optB88-vdW": -0.89, "RPBE": -0.46}}, "rise_from_the_clean_face_eV": {"rev-vdW-DF2": -0.4, "r²SCAN+rVV10": -0.34, "optB88-vdW": -0.65, "RPBE": -0.47, "range": "0.31 eV, 67% of their mean size (0.31 eV without RPBE)", "signs": "agree"}, "in_rev-vdW-DF2": {"bonded": "Si to 3 Si", "bonded_on_the_clean_face": "Si to 3 Si and 2 Ti", "bonds_to_the_slab_Å": {"Si1–Si(l)": [2.35, 2.37, 2.4]}, "own_bonds_Å": {"Si1–Cl2": 2.1}, "bader_charge_e": -0.06, "bader_charges_e": {"Si1": 0.68, "Cl2": -0.74}, "work_function_eV": {"the_layer_alone": 4.53, "with_it": 4.8}, "wavenumbers_cm-1": "62 67 162 292 329 496", "structure_Å": "Si1 0.00 0.00 3.08; Cl2 -0.49 -0.16 5.11; Si(l) 1.33 -1.76 2.26; Si(l) 1.40 1.76 2.25; Si(l) -1.83 0.02 1.57"}, "doubts": ["Some of these results are doubtful; see the notes after them."], "notes_on_the_results": {"doubts": ["SiCl* moves distant atoms of the slab or the layer by up to 0.63 Å, so its energy may include a change of the face itself.", "In rev-vdW-DF2 1 of 5 starts of SiCl* didn't stay as they were. The lowest of those moved an atom of the surface by 1.9 Å, 0.14 eV below the given state, which may be short-lived.", "In rev-vdW-DF2 1 of 6 starts of SiCl* on the clean face didn't stay as they were. The lowest of those moved an atom of the surface by 2.0 Å, 0.03 eV above the given state."]}, "run_times": ["a search for a fragment's layers with the learned potential PET-MAD (102 atoms): 2,171 s on 16 vCPUs (AMD EPYC).", "anneals by molecular dynamics, and relaxations with a learned potential, and not DFT (96 atoms): 147 s on one shared H100.", "relaxations with a learned potential, and not DFT, 2 runs (96 to 98 atoms): 1 to 12 s each on one shared H100.", "rev-vdW-DF2 relaxation of a slab in our DFT code, 10 runs (96 to 98 atoms): 87 to 369 s each on 16 vCPUs (AMD EPYC, Intel Xeon).", "rev-vdW-DF2 single point on a slab in our DFT code, with a search for lower electronic states, 4 runs (96 to 98 atoms): 23 to 754 s each on 16 vCPUs (AMD EPYC, Intel Xeon).", "a search for a fragment's poses with the learned potential PET-MAD (98 atoms): 256 s on 16 vCPUs (AMD EPYC).", "r²SCAN+rVV10 single point on a slab in our DFT code, with a search for lower electronic states, 2 runs (96 to 98 atoms): 120 to 280 s each on 16 vCPUs (AMD EPYC, Intel Xeon).", "optB88-vdW single point on a slab in our DFT code, with a search for lower electronic states, 2 runs (96 to 98 atoms): 63 to 65 s each on 16 vCPUs (AMD EPYC, Intel Xeon).", "RPBE single point on a slab in our DFT code, with a search for lower electronic states, 2 runs (96 to 98 atoms): 35 to 36 s each on 16 vCPUs (AMD EPYC).", "rev-vdW-DF2 force constants of an adsorbate by finite differences in our DFT code (98 atoms): 492 s on 16 vCPUs (Intel Xeon)."]}